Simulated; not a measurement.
{"formula": "BiGaTe3", "space_group": "P2_1/m", "property": "Bader charges", "method": {"name": "r²SCAN+rVV10, with Bader's analysis of the density", "program": "our DFT code", "known_error": "In our tests on over 100 crystals, our DFT code's and VASP's mean charges of an element differed by 0.01 e in the median, and by about 0.3 e at most, in perchlorates, where our DFT code's match a calculation with all the electrons."}, "notes": ["Sites are numbered by element in the order of the structure's list, and are given only where an element's atoms differ by 0.05 e or more.", "A Bader charge is not an oxidation state: in a salt it's usually smaller, and in an alloy it also counts how the atoms share the space.", "Our own script averages the atoms' charges, and gives any maximum of the density on a bond between two like atoms of a non-metal or metalloid to those atoms.", "The values leave out spin–orbit coupling.", "The remaining notes are on the crystal's structure and ground state.", "Without spin–orbit coupling, the gap in r²SCAN+rVV10 of a compound of Pb, Bi or Po can be far wider than the real one, as it is in PbTe and Bi₂Te₃.", "With spin–orbit coupling a gap in r²SCAN+rVV10 is usually too narrow, so it needn't be nearer the real one than the gap without."], "values": {"mean_charges_e": {"Bi": 0.8, "Ga": 0.7, "Te": -0.5}, "charges_of_unlike_sites_e": {"Te1": -0.49, "Te2": -0.54, "Te3": -0.47}, "mean_basin_volumes_Å3": {"Bi": 28.9, "Ga": 18.0, "Te": 44.9}}, "structure": {"cell": {"a": 8.191, "b": 4.143, "c": 10.774, "beta": 92.12}, "sites": [["Bi", "2e", 0.2087, 0.25, 0.0696], ["Ga", "2e", 0.4518, 0.25, 0.6191], ["Te", "2e", 0.0113, 0.25, 0.8165], ["Te", "2e", 0.5032, 0.25, 0.853], ["Te", "2e", 0.7176, 0.25, 0.4783]], "relaxed_in": "r²SCAN+rVV10", "starting_structure": "a calculated one from the Alexandria database"}, "ground_state": {"method": "r²SCAN+rVV10", "program": "our DFT code", "energy_above_hull_meV_per_atom": 110, "magnetic_order": "none"}, "notes_on_the_results": {"notes": ["The remaining notes are on the crystal's structure and ground state.", "Spin–orbit coupling takes the ground state's density of states at the Fermi level from 0.00 to 0.07 per eV per atom."]}, "run_times": {"this_property": ["Our DFT code, r²SCAN+rVV10 single point with Bader charges (10 atoms, 120 k-points): 15 s on 16 vCPUs (AMD EPYC)."]}}